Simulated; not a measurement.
{"formula": "SrCeTi2O6", "space_group": "I-42m", "property": "optical response and colour of a metal", "method": {"name": "r²SCAN+U (U = 1 eV on Ce and 1.4 eV on Ti)", "program": "dft", "known_error": "In our tests on 21 metals, its reflectance near 633 nm missed the measured one by 4 percentage points in the median, but by 19 to 28 in copper, TiN and AuAl₂, and in an earlier test by 38 in VN."}, "notes": ["The spectrum is that of independent particles, without local fields or spin–orbit coupling. The free electrons' damping isn't calculated, but taken as 0.1 eV. The transitions between bands are smeared by 0.1 eV, and their lifetimes, which would smooth peaks and dips, are left out.", "A reflectance is a flat surface's at normal incidence, and the colour is that of its mirror reflection in daylight. They and ε are means over polarisations. The film is free-standing and has that mean ε, and the sunlight is AM1.5G. The sphere is far smaller than the wavelength, and a value for a range is a mean over photon energy.", "These are the figures of the magnetic order that is given, and can change much with that order. The plasma energy and colour can be far off if the moments are false. Correlation, which makes the electrons of a narrow f band heavier, is left out, so the real plasma energies are probably lower. r²SCAN+U misplaces the f levels of Ce, so the transitions from or to them are unreliable.", "The lowest plasmon is taken as the first energy at which ε₁ rises through zero with an ε₂ under 2, or under 5 if that zero is sharp. The strongest peak of energy loss can lie far higher.", "The remaining notes are on the crystal's structure and ground state.", "r²SCAN+U can choose the wrong magnetic order, or give one to a crystal that really has none."], "caution": "The crystal's structure or ground state is in some doubt; see the notes after the results.", "values": {"unscreened_plasma_energy_of_free_electrons_eV": 2.58, "least_unscreened_plasma_energy_over_polarisations_eV": 2.44, "polarisation_of_plasmon_and_onset": "along c", "lowest_plasmon_eV": 1.28, "interband_onset_eV": null, "width_of_clear_window_above_plasmon_eV": 0.0, "reflectance_percent": {"450 nm": 13, "550 nm": 11, "633 nm": 9, "650 nm": 8}, "permittivity_at_633_nm": {"ε1": 3.3, "ε2": 0.4}, "interband_ε2": {"0.5 eV": 1.5, "0.75 eV": 1.0, "1 eV": 1.0, "1.25 eV": 0.92, "1.5 eV": 0.88, "2 eV": 0.31, "3 eV": 0.35, "5 eV": 5.0}, "colour_CIELAB": {"L*": 40, "a*": -3, "b*": -5, "C*": 5}, "sunlight_absorbed_by_an_opaque_piece_percent": 79, "daylight_through_a_10_nm_film_percent": 92, "width_of_hyperbolic_range_eV": 0.0, "absorption_of_a_small_sphere_in_water_um2_per_um3": {"400 to 700 nm": 2.3, "700 to 1350 nm": 12}, "mean_interband_ε2_from_800_to_2500_nm": 1.0}, "structure": {"cell": {"a": 5.507, "c": 7.944}, "sites": [["Sr", "2a", 0, 0, 0], ["Ce", "2b", 0, 0, 0.5], ["Ti", "4d", 0, 0.5, 0.25], ["O", "4c", 0, 0.5, 0], ["O", "8i", 0.2024, 0.2024, 0.2573]], "relaxed_in": "r²SCAN+U (U = 1 eV on Ce and 1.4 eV on Ti)", "starting_structure": "a calculated one, made by putting other elements into a structure from the Materials Project or the Crystallography Open Database and relaxing it with the learned potential PET-OMat"}, "ground_state": {"method": "r²SCAN+U", "program": "dft", "energy_above_hull_meV_per_atom": 19, "magnetic_order": "ferrimagnetic"}, "notes_on_the_results": {"notes": ["The free electrons' plasma energy is 2.58 eV (2.4 across c and 2.8 along c). The plasmon is given for light polarised along c, where the crystal conducts best. With the transitions between bands, the lowest plasmon lies at 1.28 eV, where that polarisation's ε₁ rises through zero and ε₂, with the free electrons' part, is 1.4. By axis, the lowest plasmons are: 1.11 eV across c and 1.28 eV along c.", "Up to 8 eV, the mean ε₂ of the transitions between bands has local peaks of 0.59 at 2.4 eV and 5.6 at 5.3 eV. For light polarised along c, the ε₂ of the transitions between bands is already over 1 at 0.3 eV, the lowest energy that is looked at, so no onset is given. But it falls under 1 higher up. Counting only energies below 5 eV, it stays there longest from 1.40 eV, and that stretch ends at 4.15 eV. It is over 1 at the plasmon, so no clear window, in which it would stay under 1, opens there.", "At 633 nm, depending on the polarisation, it reflects 9% across c and 7% along c, a contrast of 2 points.", "Between 0.5 and 5 eV, a small sphere of it in water absorbs with its most prominent peak at 0.88 eV, where its cross-section for each volume is 38 μm² per μm³ and ε is −2.9 + 1.9i for the polarisation that absorbs most. The sphere's plasmon needs ε₁ near −3.5 and a small ε₂.", "From 1.12 eV to 1.27 eV, ε₁ is negative for one polarisation and positive for another. But to count as hyperbolic it has to be larger in size than ε₂ in both, and no such range is 0.05 eV wide. Within that stretch it comes nearest at 1.19 eV, where ε is 0.65 + 1.2i across c and −0.72 + 1.5i along c.", "The remaining notes are on the crystal's structure and ground state.", "Another structure of this formula, one built by analogy with a form of CaPrTi₂O₆, in space group Pc, lies 14 meV per atom below the crystal.", "The Ti ions lie on a symmetry axis and, by a rough count from the net moment, may have their d level partly filled, and no run started from a Jahn–Teller distortion that alternates from ion to ion. So r²SCAN+U could have missed a gap that needs such a distortion, or an order of the orbitals or charges.", "The crystal comes out as a metal with its U, which suits insulators: a U favours moments, and an order of charges or orbitals that would open a gap can be missed."]}, "run_times": {"this_property": ["r²SCAN+U single point with independent-particle optics (10 atoms, 9×9×9 k-mesh, 67 empty bands, k·p interpolation between the k-points, spin-polarised): 57 min on 4 vCPUs (Intel Xeon)."]}}